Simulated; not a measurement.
{"formula": "Ti27CuP16", "space_group": "Cm", "property": "magnetic ground state among collinear orders", "method": {"name": "r²SCAN", "program": "dft", "known_error": "On metals with no moment on V to Ni or in an f shell in our tests, it told rightly whether a magnet has a net moment or is an antiferromagnet in 4 of 7, gave moments to 7 of 18 that have no magnetic order, and made weak magnets' moments several times too large. Its competing phases and elements may have used any of our builds. Put on one zero, their energies agreed within 0.13 meV per atom in nine of ten, but about one magnetic run in fifty ended in another state."}, "notes": ["The moments are spins alone, and a site's is that within a sphere whose radius is about 0.4 of its atom's shortest bond.", "A label such as Ti3 counts that element's sites, in the structure's order.", "The polarisation is averaged over about 0.1 eV."], "caution": "Some of these results are doubtful; see the notes after them.", "values": {"magnetic_order": "ferromagnetic", "kind_of_order_is_decided_in_this_method": false, "net_moment_μB_per_formula_unit": 1.3, "magnetisation_T": 0.023, "site_moments_μB": {"Ti3": 0.05, "Ti4": 0.04, "Ti5": 0.06, "Ti6": 0.04, "Ti10": 0.15, "Ti11": 0.08, "Ti14": 0.17, "Ti15": 0.14, "Ti18": 0.07, "Ti20": 0.04, "Ti24": 0.08, "Ti25": 0.05}, "spin_polarisation_at_fermi_level_percent": 2, "list_of_orders": [{"order": "spins opposed in none of the Ti10–Ti14 pairs at 3.13 Å and all at 26.05 Å (0.2 μB on only half of the Ti)", "energy_meV_per_magnetic_atom": -0.2}, {"order": "spins opposed in all of the Ti10–Ti14 pairs at 3.13 Å and none at 26.05 Å", "energy_meV_per_magnetic_atom": -0.1}, {"order": "parallel spins", "energy_meV_per_magnetic_atom": 0}, {"order": "spins opposed in all of the Ti10–Ti14 pairs at 3.13 Å and all at 26.05 Å (0.2 μB on only half of the Ti)", "energy_meV_per_magnetic_atom": 0.1}]}, "structure": {"cell": {"a": 14.447, "b": 3.405, "c": 27.237, "beta": 104.64}, "sites": [["Ti", "2a", 0, 0, 0], ["Ti", "2a", -0.0012, 0, 0.5005], ["Ti", "2a", 0.0033, 0, 0.8309], ["Ti", "2a", 0.0048, 0, 0.3333], ["Ti", "2a", 0.0059, 0, 0.6627], ["Ti", "2a", 0.0064, 0, 0.1633], ["Ti", "2a", 0.1824, 0, 0.103], ["Ti", "2a", 0.1813, 0, 0.6003], ["Ti", "2a", 0.1983, 0, 0.9849], ["Ti", "2a", 0.2096, 0, 0.2291], ["Ti", "2a", 0.2086, 0, 0.7274], ["Ti", "2a", 0.343, 0, 0.3486], ["Ti", "2a", 0.3432, 0, 0.8469], ["Ti", "2a", 0.4327, 0, 0.2483], ["Ti", "2a", 0.4325, 0, 0.7461], ["Ti", "2a", 0.4997, 0, 0.5803], ["Ti", "2a", 0.5033, 0, 0.0817], ["Ti", "2a", 0.5739, 0, 0.9152], ["Ti", "2a", 0.5805, 0, 0.4202], ["Ti", "2a", 0.664, 0, 0.3151], ["Ti", "2a", 0.6638, 0, 0.8148], ["Ti", "2a", 0.7947, 0, 0.4369], ["Ti", "2a", 0.7978, 0, 0.9346], ["Ti", "2a", 0.8084, 0, 0.1788], ["Ti", "2a", 0.8064, 0, 0.6774], ["Ti", "2a", 0.8242, 0, 0.0606], ["Ti", "2a", 0.8237, 0, 0.5619], ["Cu", "2a", 0.1985, 0, 0.4925], ["P", "2a", 0.064, 0, 0.2567], ["P", "2a", 0.0647, 0, 0.7558], ["P", "2a", 0.1822, 0, 0.8856], ["P", "2a", 0.1827, 0, 0.3843], ["P", "2a", 0.3669, 0, 0.5026], ["P", "2a", 0.3728, 0, 0.0028], ["P", "2a", 0.3738, 0, 0.6328], ["P", "2a", 0.3752, 0, 0.1332], ["P", "2a", 0.6314, 0, 0.0304], ["P", "2a", 0.6299, 0, 0.5278], ["P", "2a", 0.6323, 0, 0.6587], ["P", "2a", 0.6338, 0, 0.1609], ["P", "2a", 0.825, 0, 0.2783], ["P", "2a", 0.8244, 0, 0.7763], ["P", "2a", 0.9418, 0, 0.9062], ["P", "2a", 0.9436, 0, 0.4088]], "relaxed_in": "r²SCAN", "starting_structure": "a calculated one from the Materials Project"}, "ground_state": {"method": "r²SCAN", "program": "dft", "energy_above_hull_meV_per_atom": 7}, "notes_on_the_results": {"notes": ["By their coarse meshes of k-points, the list's energies can be several meV off.", "The magnetic order is undecided, since the lowest states are too close to rank with confidence. One of them has opposed spins and no net moment, and the values are for another. DFT often gives a metal weak moments that the real one lacks, so this one's may not be real.", "This is the lowest state found from ten collinear starts. The list's distances and energies, per magnetic atom, are from rougher runs with fewer k-points, on the structure relaxed from parallel spins. The differences below zero are too small for those runs to tell, and the lowest had no final run. The list leaves out the state without moments, which lies at +3.7. The atoms that count as magnetic here are 1/9 of the Ti."]}}